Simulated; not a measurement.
{"formula": "RhZn8", "space_group": "I4/mmm", "property": "relaxed structure and formation energy", "method": {"name": "r²SCAN", "program": "dft", "known_error": "On alloys and other crystals with few anions or none in our tests, it missed measured formation enthalpies by 0.05 eV per atom and volumes by 1.5% on average. Its competing phases and elements may have used any of our builds. Put on one zero, their energies agreed within 0.13 meV per atom in nine of ten, but about one magnetic run in fifty ended in another state."}, "notes": ["A learned potential took the relaxation's first steps, and DFT finished it. No distortion of lower symmetry was looked for, except any that an order of spins or orbitals brings, so the crystal may be unstable against one.", "The hull is built from a list of measured and predicted phases of these elements, in the same method. Most of those were relaxed by a learned potential and then loosely by DFT, which in a few left the potential's cell as it was.", "In our tests the cohesive energies of 22 transition metals missed by 0.4 eV per atom on average, and a compound carries its elements' errors in proportion.", "The states at the Fermi level are averaged over about 0.1 eV.", "A label such as Zn1 counts that element's sites, in the structure's order.", "The formation energy is relative to fcc Rh and hcp Zn.", "Our list of phases has no other structure of this formula, so none was compared."], "structure": {"cell": {"a": 8.198, "c": 3.683}, "sites": [["Rh", "2a", 0, 0, 0], ["Zn", "8h", 0.3346, 0.3346, 0], ["Zn", "8i", 0.3321, 0, 0]], "relaxed_in": "r²SCAN", "before_relaxation": {"source": "a calculated one from the Alexandria database", "space_group": "I4/mmm", "cell": {"a": 8.424, "c": 3.656}, "sites": [["Rh", "2a", 0, 0, 0], ["Zn", "8h", 0.3352, 0.3352, 0], ["Zn", "8i", 0.333, 0, 0]]}}, "values": {"formation_energy_eV_per_atom": -0.152, "energy_above_hull_meV_per_atom": 55, "cohesive_energy_eV_per_atom": 2.06, "band_gap_eV": 0.0, "states_at_fermi_level_per_eV_per_atom": 0.25, "unenhanced_sommerfeld_coefficient_mJ_per_K2_per_mol_of_atoms": 0.58, "density_g_per_cm3": 8.4, "volume_Å3_per_atom": 13.75, "magnetic_order": "none", "dimensions_of_bonding": 3, "is_polar": false, "nearest_neighbours_Å": {"Rh–Zn": 2.66, "Zn–Zn": 2.66}, "neighbours": {"Rh": "12 Zn (8 at 2.66 and 4 at 2.72 Å) [cuboctahedron]", "Zn1": "2 Rh at 2.66 Å and 10 Zn at 2.66 to 2.74 Å [cuboctahedron]", "Zn2": "11 Zn at 2.66 to 2.75 Å and 1 Rh at 2.72 Å [cuboctahedron]"}, "shortest_distances_of_other_pairs_Å": {"Rh–Rh": 3.68}, "lowest_mixture_of_other_formulas": [{"formula": "RhZn13", "space_group": "C2/m", "share_of_atoms": 0.518, "formation_energy_eV_per_atom": -0.144, "structure_is_from": "the Materials Project"}, {"formula": "Rh2Zn11", "space_group": "I-43m", "share_of_atoms": 0.481, "formation_energy_eV_per_atom": -0.275, "structure_is_from": "the Materials Project"}], "energy_above_that_mixture_meV_per_atom": 55}, "notes_on_the_results": {"notes": ["The relaxed crystal is itself among the listed phases, one from Alexandria.", "No lower state came from starting with parallel or opposed spins."]}, "run_times": {"relaxation_and_ground_state": ["The learned potential PET-MAD, first guess at the structure, which DFT may not use (9 atoms): 11 s on 4 vCPUs (Intel Xeon).", "r²SCAN single point, 8 runs: from 8 s (9 atoms, 320 k-points, light settings) to 19 s (18 atoms, 160 k-points, spin-polarised, light settings) on 4 vCPUs (AMD EPYC), summing to 94 s.", "r²SCAN single point, 2 runs (18 atoms, spin-polarised, light settings): 10 s (160 k-points) and 13 s (180 k-points) on 16 vCPUs (AMD EPYC).", "r²SCAN relaxation (9 atoms, 375 k-points, 8 steps): 24 s on 4 vCPUs (AMD EPYC).", "r²SCAN single point with band energies (9 atoms, 375 k-points, bands at 159 k-points): 21 s on 4 vCPUs (AMD EPYC).", "Together these used 16 vCPU-minutes."]}}